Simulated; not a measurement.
{"formula": "LaRuGa", "space_group": "Pnma", "property": "electric field gradients and quadrupole couplings", "method": {"name": "r²SCAN", "program": "dft", "known_error": "In our tests on 74 crystals, 83 quadrupole couplings of various elements lay typically 10% from the measured ones, and within 25% four times in five, though small ones can be far off."}, "notes": ["The gradients are for atoms at rest. Vzz is the tensor's principal value of largest size. A coupling is the size of eQVzz/h, for the isotope's tabulated quadrupole moment Q (Stone, IAEA, INDC(NDS)-0833, 2021)."], "caution": "Some of these results are doubtful; see the notes after them.", "values": {"sites": {"La": {"Vzz_1e21_V_per_m2": 6.21, "asymmetry": 0.96, "isotope": "139La", "quadrupole_coupling_size_MHz": 30.9, "highest_NQR_line_MHz": 5.96}, "Ru": {"Vzz_1e21_V_per_m2": -7.42, "asymmetry": 0.35, "isotope": "101Ru", "quadrupole_coupling_size_MHz": 82.5, "highest_NQR_line_MHz": 24.2}, "Ga": {"Vzz_1e21_V_per_m2": 4.54, "asymmetry": 0.81, "Vzz_axis": "at 84° to its shortest bond (to Ru)", "isotope": "69Ga", "quadrupole_coupling_size_MHz": 18.8, "highest_NQR_line_MHz": 10.4}}}, "structure": {"cell": {"a": 7.329, "b": 4.066, "c": 8.273}, "sites": [["La", "4c", 0.0236, 0.25, 0.1917], ["Ru", "4c", 0.2785, 0.25, 0.8738], ["Ga", "4c", 0.15, 0.25, 0.5603]], "relaxed_in": "r²SCAN", "starting_structure": "a guess, made by putting other elements into a known structure and scaling its cell"}, "ground_state": {"method": "r²SCAN", "program": "dft", "energy_above_hull_meV_per_atom": 99, "magnetic_order": "none"}, "notes_on_the_results": {"notes": ["By Löwdin's projections, Ga's p orbital along the axis of Vzz holds 0.65 electrons, and the two across it 0.70 each on average. These counts move charge from anions to cations, so they compare only between sites with like neighbours, and to about 0.03 electron. In our tests an imbalance of under 0.2 electron followed the gradient poorly.", "At La and Ru, a coarser mesh of k-points may change the gradient by up to a quarter, or by 0.04 × 10²¹ V/m² where it is small.", "Where the asymmetry is near 1, Vzz's sign and axis say little.", "The remaining notes are on the crystal's structure and ground state.", "The crystal lies 99 meV per atom above another structure of this formula, one built by analogy with a form of LaScGa, in space group P4/nmm."]}, "run_times": {"this_property": ["r²SCAN single point with electric field gradients, 2 runs (12 atoms): 24 s (360 k-points) and 30 s (792 k-points) on 16 vCPUs (Intel Xeon).", "r²SCAN single point (12 atoms, 360 k-points): 18 s on 16 vCPUs (Intel Xeon).", "Together these used 19 vCPU-minutes."]}}